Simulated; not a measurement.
{"formula": "Sr3Ag4Sn7", "space_group": "C2/m", "property": "relaxed structure and formation energy", "method": {"name": "r²SCAN", "program": "dft", "known_error": "On alloys and other crystals with few anions or none in our tests, it missed measured formation enthalpies by 0.05 eV per atom and volumes by 1.5% on average. Its competing phases and elements may have used any of our builds. Put on one zero, their energies agreed within 0.13 meV per atom in nine of ten, but about one magnetic run in fifty ended in another state."}, "notes": ["The values with spin–orbit coupling rest on a further run, with no atom moved. All the others leave it out.", "The hull is built from a list of measured and predicted phases of these elements, in the same method. Most of those were relaxed by a learned potential and then loosely by DFT, which in a few left the potential's cell as it was.", "In our tests the cohesive energies of 22 transition metals missed by 0.4 eV per atom on average, and a compound carries its elements' errors in proportion.", "The states at the Fermi level are averaged over about 0.1 eV.", "A label such as Sr1 counts that element's sites, in the structure's order.", "The formation energy is relative to fcc Sr (ferromagnetic in r²SCAN, unlike the real metal; the moments lower that metal by about 8 meV per Sr atom), fcc Ag and grey Sn.", "Our list of phases has no other structure of this formula, so none was compared.", "r²SCAN puts grey tin, the reference for Sn, about 0.1 eV per atom too far below white tin, the metal (against the real difference in Mehl et al., arXiv:2010.07168). So a metal's formation energy can be about 0.1 eV too high for each Sn atom, as our fit to measured intermetallics also finds, with a wide scatter. That changes its energy above the hull only where elemental Sn is a competing phase."], "structure": {"cell": {"a": 17.436, "b": 4.81, "c": 10.844, "beta": 126.29}, "sites": [["Sr", "2a", 0, 0, 0], ["Sr", "4i", 0.3097, 0, 0.3206], ["Ag", "4i", 0.1436, 0, 0.4182], ["Ag", "4i", 0.3416, 0, 0.9591], ["Sn", "2c", 0, 0, 0.5], ["Sn", "4i", 0.1594, 0, 0.8976], ["Sn", "4i", 0.3388, 0, 0.7036], ["Sn", "4i", 0.4917, 0, 0.2838]], "relaxed_in": "r²SCAN", "before_relaxation": {"source": "a calculated one from the Alexandria database", "space_group": "C2/m", "cell": {"a": 17.674, "b": 4.779, "c": 10.965, "beta": 125.98}, "sites": [["Sr", "2a", 0, 0, 0], ["Sr", "4i", 0.3085, 0, 0.3197], ["Ag", "4i", 0.1375, 0, 0.4169], ["Ag", "4i", 0.3419, 0, 0.9537], ["Sn", "2c", 0, 0, 0.5], ["Sn", "4i", 0.1612, 0, 0.8981], ["Sn", "4i", 0.3364, 0, 0.6961], ["Sn", "4i", 0.489, 0, 0.2788]]}}, "values": {"formation_energy_eV_per_atom": -0.366, "energy_above_hull_meV_per_atom": 35, "cohesive_energy_eV_per_atom": 3.2, "band_gap_eV": 0.0, "states_at_fermi_level_per_eV_per_atom": 0.35, "unenhanced_sommerfeld_coefficient_mJ_per_K2_per_mol_of_atoms": 0.83, "density_g_per_cm3": 6.91, "volume_Å3_per_atom": 26.18, "magnetic_order": "none", "formation_energy_with_spin_orbit_eV_per_atom": -0.366, "band_gap_with_spin_orbit_eV": 0.0, "states_at_fermi_level_with_spin_orbit_per_eV_per_atom": 0.35, "dimensions_of_bonding": 3, "is_polar": false, "nearest_neighbours_Å": {"Ag–Sn": 2.74, "Sn–Sn": 2.88, "Sr–Sn": 3.42, "Sr–Ag": 3.43}, "neighbours": {"Sr1": "6 Ag (4 at 3.49 and 2 at 3.66 Å) and 10 Sn (2 at 3.55, 4 at 3.65 and 4 at 3.98 Å)", "Sr2": "9 Sn at 3.42 to 3.70 Å and 5 Ag (2 at 3.43, 2 at 3.53 and 1 at 3.62 Å) [1 more Sn at 3.87 Å]", "Ag1": "6 Sn at 2.85 to 3.22 Å and 4 Sr (2 at 3.43, 1 at 3.62 and 1 at 3.66 Å)", "Ag2": "5 Sn at 2.74 to 2.89 Å and 4 Sr (2 at 3.49 and 2 at 3.53 Å)", "Sn1": "2 Ag at 3.11 Å, 6 Sn (4 at 3.30 and 2 at 3.48 Å) and 4 Sr at 3.60 Å [cuboctahedron]", "Sn2": "3 Ag (1 at 2.83 and 2 at 2.87 Å), 5 Sn (2 at 3.23, 1 at 3.48 and 2 at 3.52 Å) and 4 Sr (1 at 3.55, 2 at 3.63 and 1 at 3.70 Å) [distorted cuboctahedron]", "Sn3": "4 Ag (1 at 2.74, 2 at 2.85 and 1 at 2.95 Å), 1 Sn at 2.88 Å and 4 Sr (2 at 3.43 and 2 at 3.65 Å) [1 more Sr at 3.87 Å]", "Sn4": "5 Sn (1 at 2.88, 2 at 3.23 and 2 at 3.30 Å), 3 Ag (1 at 2.89 and 2 at 3.22 Å) and 4 Sr (1 at 3.42, 1 at 3.58 and 2 at 3.98 Å)"}, "shortest_distances_of_other_pairs_Å": {"Ag–Ag": 3.86}, "lowest_mixture_of_other_formulas": [{"formula": "SrAg2Sn2", "space_group": "I4/mmm", "share_of_atoms": 0.714, "formation_energy_eV_per_atom": -0.381, "structure_is_from": "the Materials Project"}, {"formula": "SrSn2", "space_group": "P6_3mc", "share_of_atoms": 0.214, "formation_energy_eV_per_atom": -0.604, "structure_is_by_analogy": true}, {"formula": "Sn", "share_of_atoms": 0.071}], "energy_above_that_mixture_meV_per_atom": 35}, "notes_on_the_results": {"notes": ["DFT reaches this structure both by itself and after a learned potential has taken the relaxation's first steps. No distortion of lower symmetry was looked for, except any that an order of spins or orbitals brings, so the crystal may be unstable against one.", "No moments survive from a start with parallel spins."]}, "run_times": {"relaxation_and_ground_state": ["The learned potential PET-MAD, first guess at the structure, which DFT may not use (14 atoms): 19 s on 4 vCPUs (AMD EPYC).", "r²SCAN single point, 3 runs (14 atoms): from 24 s (96 k-points, light settings) to 28 s (36 k-points, spin-polarised) on 4 vCPUs (AMD EPYC), summing to 79 s.", "r²SCAN single point, 2 runs (14 atoms): 11 s (96 k-points, spin-polarised, light settings) and 19 s (240 k-points) on 16 vCPUs (AMD EPYC).", "r²SCAN relaxation, 3 runs (14 atoms): from 9 s (48 k-points, 4 steps) to 22 s (120 k-points, 6 steps) on 16 vCPUs (AMD EPYC), summing to 46 s.", "r²SCAN single point with band energies (14 atoms, 135 k-points, bands at 182 k-points): 31 s on 16 vCPUs (AMD EPYC).", "r²SCAN single point with density of states (14 atoms, 54 k-points, 432-point k-mesh for the density of states): 18 s on 16 vCPUs (AMD EPYC).", "r²SCAN+SOC single point with density of states (14 atoms, 54 k-points, 432-point k-mesh for the density of states): 77 s on 16 vCPUs (AMD EPYC).", "Together these used 60 vCPU-minutes."]}}